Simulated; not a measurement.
{"formula": "C2H7NaO4S2", "space_group": "Pna2_1", "property": "band gap", "method": {"name": "HSE06, without phonons or spin–orbit coupling, but for the values that name the coupling", "program": "dft", "known_error": "In our tests on crystals other than halides to which it gave 4 to 6 eV, HSE06 missed 14 measured band gaps by 0.4 eV on average, nearly always too narrow, and 28 edges of absorption by as much, either way."}, "values": {"band_gap_eV": 5.76, "gap_type": "direct", "valence_top_at": "Γ", "conduction_bottom_at": "Γ", "least_direct_gap_eV": 5.76, "band_gap_with_spin_orbit_eV": 5.76}, "structure": {"cell": {"a": 23.352, "b": 4.898, "c": 6.035}, "sites": [["Na", "4a", 0.2353, 0.1773, 0], ["H", "4a", 0.0131, 0.9232, -0.007], ["H", "4a", 0.0791, 1.0012, 0.7186], ["H", "4a", 0.0845, 0.2277, 0.3367], ["H", "4a", 0.0804, 0.3285, 0.8399], ["H", "4a", 0.0948, 0.546, 0.4724], ["H", "4a", 0.1699, 0.7152, 0.8771], ["H", "4a", 0.1692, 0.7169, 0.1312], ["C", "4a", 0.0686, 0.2155, 0.6907], ["C", "4a", 0.0996, 0.3252, 0.4888], ["O", "4a", 0.164, 0.8344, 0.0035], ["O", "4a", 0.1825, 0.9664, 0.5026], ["O", "4a", 0.1958, 0.3957, 0.7019], ["O", "4a", 0.1983, 0.3933, 0.3015], ["S", "4a", 0.0088, 0.747, 0.1641], ["S", "4a", 0.1743, 0.261, 0.5]], "relaxed_in": "r²SCAN+rVV10", "starting_structure": "a measured one from the Crystallography Open Database"}, "ground_state": {"method": "r²SCAN+rVV10", "program": "dft", "energy_above_hull_meV_per_atom": 94, "band_gap_eV": 4.81, "magnetic_order": "none"}, "notes_on_the_results": {"notes": ["Spin–orbit coupling doesn't change the gap in r²SCAN on this structure, and so is taken not to change HSE06's."]}, "run_times": {"this_property": ["HSE06 single point with band energies (64 atoms, 12 k-points, bands at 6 k-points): 37 s on 32 vCPUs (AMD EPYC).", "r²SCAN single point, 2 runs (64 atoms): 8 s (18 k-points) and 20 s (60 k-points) on 16 vCPUs (AMD EPYC).", "r²SCAN single point with band energies, 3 runs (64 atoms, 18 k-points): from 12 s (bands at 9 k-points) to 34 s (bands at 58 k-points) on 16 vCPUs (AMD EPYC), summing to 63 s.", "r²SCAN+SOC single point with band energies (64 atoms, 18 k-points, with a search for the band edges over many further k-points): 3.8 min on 16 vCPUs (AMD EPYC).", "Together these used 1.8 vCPU-hours.", "Of these, the runs added for a study of the band edges with spin–orbit coupling (methods run: r²SCAN, r²SCAN+SOC) used 86 vCPU-minutes.", "A calculation may also rest on runs that weren't added for it."]}}